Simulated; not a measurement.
{"formula": "Ba3Sc2HfO9", "space_group": "P-3m1", "property": "magnetic ground state among collinear orders", "method": {"name": "r²SCAN", "program": "dft", "known_error": "On oxides and halides that come out as metals without a U in our tests, it told rightly whether a magnet has a net moment or is an antiferromagnet in 25 of 44, and gave moments to 32 of 38 that have no magnetic order. Its competing phases and elements may have used one too. Put on one zero, their energies agreed within 0.13 meV per atom in nine of ten, but about one magnetic run in fifty ended in another state."}, "notes": ["The moments are spins alone, and a site's is that within a sphere whose radius is about 0.4 of its atom's shortest bond.", "A label such as O1 counts that element's sites, in the structure's order.", "The values with spin–orbit coupling rest on a further run, with no atom moved and the spins started along c. All the others leave it out.", "Without a U, r²SCAN can turn an insulating oxide or halide with moments into a metal.", "r²SCAN can give a metal moments that are too large, or that the real one lacks, and can choose the wrong order."], "caution": "Some of these results are doubtful; see the notes after them.", "values": {"magnetic_order": "ferromagnetic", "kind_of_order_is_decided_in_this_method": true, "net_moment_μB_per_formula_unit": 2.0, "magnetisation_T": 0.11, "site_moments_μB": {"O1": 0.35, "O2": 0.17}, "spin_polarisation_at_fermi_level_percent": -100, "whole_band_gap_of_the_insulating_spin_eV": 4.94, "with_spin_orbit": {"sizes_of_spin_moments_μB": {"O": {"from": 0.17, "to": 0.35}}, "net_spin_moment_μB_per_formula_unit": 1.99}, "without_it_on_the_same_k_points": {"sizes_of_spin_moments_μB": {"O": {"from": 0.17, "to": 0.35}}, "net_spin_moment_μB_per_formula_unit": 2.0}, "list_of_orders": [{"order": "parallel spins", "energy_meV_per_magnetic_atom": 0}, {"order": "spins opposed in none of the O1–O1 pairs at 2.95 Å and all at 7.25 Å", "energy_meV_per_magnetic_atom": 14.2}, {"order": "spins opposed in 1/3 of the O1–O1 pairs at 2.95 Å and all at 7.25 Å", "energy_meV_per_magnetic_atom": 36}, {"order": "spins opposed in 1/3 of the O1–O1 pairs at 2.95 Å and none at 7.25 Å", "energy_meV_per_magnetic_atom": 36}]}, "structure": {"cell": {"a": 5.908, "c": 7.255}, "sites": [["Ba", "1a", 0, 0, 0], ["Ba", "2d", "1/3", "2/3", 0.33], ["Sc", "2d", "1/3", "2/3", 0.8291], ["Hf", "1b", 0, 0, 0.5], ["O", "3e", 0.5, 0, 0], ["O", "6i", 0.1654, 0.8346, 0.6656]], "relaxed_in": "r²SCAN", "starting_structure": "a calculated one from the Alexandria database"}, "ground_state": {"method": "r²SCAN", "program": "dft", "energy_above_hull_meV_per_atom": 65}, "notes_on_the_results": {"notes": ["By their coarse meshes of k-points, the list's energies can be several meV off.", "The polarisation is averaged over about 0.1 eV, and is negative since it favours the minority spin.", "This is the lowest state found from eight collinear starts. The list's distances and energies, per magnetic atom, are from rougher runs with fewer k-points, on the structure relaxed from parallel spins. With the two compared states relaxed and with the full k-points, the best other state lies 13.0 meV per magnetic atom higher. The list leaves out further states, from +38 up. The atoms that count as magnetic here are 1/3 of the O.", "The ground state's Fermi level lies about 0.4 eV below a gap of about 4.3 eV, with 2 holes between them for every 15 atoms. It is a half-metal, with its gap in the majority spin."]}}